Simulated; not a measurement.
{"material": "amorphous Al₇₄Lu₂₆ oxide", "family": "amorphous high-κ oxides", "design": {"base": "Al", "second": "Lu", "second_percent": 26, "third": null, "third_percent": 0, "fourth": null, "fourth_percent": 0, "nitrogen": 0}, "nominal_atomic_percent": {"Al": 29.6, "Lu": 10.4, "O": 60.0}, "method": "One cell of this glass, which learned potentials quenched from the melt and DFT then relaxed. One cell's values scatter about the glass's. Springs kept the hot anions from pairing. So fast a quench leaves more disorder than a real glass has, and the composition may really crystallise or unmix. VASP then calculated the cells in r²SCAN+rVV10 at one k-point, without spin. A cell counts as relaxed if no force is over 0.15 eV/Å. A learned potential proposes how the ions follow a strain or a field, and directions in which it slides are pinned. That can leave one cell's modulus a fifth too high. The moduli are Voigt's averages, an upper bound. Neighbours are counted within 1.32 times the cation's usual distance to its three nearest anions, and their means are over the cations. The mean bond length averages each kind of bond's median. The formation energy is from the elements' crystals and molecules, whose runs had their own cutoff and k-meshes, with no correction. The electrons' responses are plain r²SCAN's. The spectrum is of independent electrons on a finer mesh, with the empty bands raised by HSE06's shift. Tauc's line is fitted where α is 30,000 to 200,000 per cm, and no gap is given where it ends well below the cells' lowest transitions. The index is at 633 nm, from ε∞ in a finite field, with that spectrum's dispersion.", "check_against_measurements": {"summary": "Against measurements on dense films and bulk glasses of oxides and oxynitrides, this method's mean error, and its root-mean-square error in a change, were: density 1% low and 5% (45 cases); Young's modulus 18% low and 21% (29 cases); index 1% high and 3% (34 cases); dielectric constant κ 3% low and 37% (76 cases); Tauc gap 13% low and 23% (31 cases, and 1 with no value). Over amorphous materials of all sorts, they were 1% high and 2% for 50 bond lengths, and 1% high and 13% for 53 coordination numbers. No formation energy or thermal conductivity was compared.", "properties": {"density": {"bar": "met", "least_change_taken_as_resolved": "12%"}, "Young's modulus": {"bar": "missed, with an error in a change of 21% (23% among films), against a bar of 11% and 64% for predicting no change", "least_change_taken_as_resolved": "26%"}, "refractive index": {"bar": "missed, with an error in a change of 4.1% among films, against a bar of 3.5% and 19% for predicting no change", "least_change_taken_as_resolved": "7%"}, "dielectric constant κ": {"bar": "missed, with an error in a change of 37% (45% among films), against a bar of 15% and 90% for predicting no change", "least_change_taken_as_resolved": "57%"}, "Tauc gap": {"bar": "missed, with an error in a change of 23%, against a bar of 9% and 39% for predicting no change", "least_change_taken_as_resolved": "26%"}, "mean bond length": {"bar": "missed, with an error in a change of 2.7% among films, against a bar of 2% and 22% for predicting no change", "least_change_taken_as_resolved": "4%"}, "mean coordination number": {"bar": "missed, with an error in a change of 13% (15% among films), against a bar of 10% and 69% for predicting no change", "least_change_taken_as_resolved": "17%"}}}, "atoms_in_the_cell": {"Al": 29, "Lu": 11, "O": 60}, "density_g_per_cm3": 4.965, "youngs_modulus_gpa": 128.687, "mean_coordination": 4.775, "mean_bond_length_angstrom": 1.936, "formation_energy_ev_per_atom": -3.373, "static_dielectric_constant": 10.101, "refractive_index": 1.742, "tauc_gap_ev": 5.464, "bulk_modulus_gpa": 96.554, "shear_modulus_gpa": 50.352, "electronic_dielectric_constant": 2.977, "hse06_gap_between_levels_at_gamma_ev": 4.904, "failures": [], "structure_from_the_learned_potential": {"cubic_cell_side_angstrom": 10.719, "positions_angstrom": {"Al": [[0.208, 6.846, 0.525], [4.687, 2.386, 4.151], [7.454, 9.211, 8.839], [5.687, 7.082, 10.307], [2.666, 3.047, 6.276], [5.27, 9.46, 5.695], [3.71, 0.99, 0.525], [7.06, 6.931, 6.558], [7.006, 4.232, 7.479], [0.251, 5.298, 3.182], [4.315, 9.477, 8.869], [3.422, 5.185, 2.997], [0.176, 2.364, 4.346], [5.593, 7.516, 2.755], [9.925, 4.267, 9.763], [3.756, 10.121, 3.098], [2.284, 4.719, 0.116], [10.08, 7.235, 5.596], [0.335, 10.238, 7.512], [10.603, 9.78, 10.079], [4.901, 4.042, 0.31], [8.127, 5.975, 4.335], [4.44, 4.624, 8.376], [2.02, 8.848, 5.063], [8.469, 6.536, 9.146], [8.49, 10.554, 0.734], [7.927, 2.925, 3.881], [7.571, 2.633, 0.935], [3.191, 0.384, 6.431]], "Lu": [[8.029, 0.914, 6.388], [1.551, 7.199, 8.112], [1.57, 2.278, 9.196], [9.807, 4.16, 6.597], [6.694, 0.18, 3.241], [2.853, 8.233, 0.835], [4.178, 6.162, 5.706], [10.672, 9.673, 2.838], [0.244, 2.166, 1.413], [8.047, 5.538, 1.433], [5.942, 1.444, 9.197]], "O": [[3.161, 3.949, 9.526], [2.189, 9.121, 3.191], [9.978, 6.137, 9.953], [3.645, 1.809, 5.418], [2.642, 1.746, 7.528], [0.481, 0.425, 9.043], [5.008, 5.504, 9.89], [5.813, 8.625, 9.376], [1.714, 10.1, 6.419], [10.106, 6.179, 1.896], [7.407, 6.799, 10.527], [4.485, 10.091, 7.226], [3.107, 8.337, 9.379], [4.903, 2.282, 0.287], [6.522, 4.057, 1.012], [9.242, 2.48, 4.968], [5.644, 7.776, 5.913], [0.518, 8.589, 0.695], [8.086, 4.522, 3.323], [1.017, 3.163, 5.667], [4.889, 7.429, 1.107], [7.086, 0.009, 8.12], [7.627, 5.21, 5.96], [1.815, 6.401, 10.639], [5.707, 5.672, 7.359], [7.182, 6.806, 2.966], [9.692, 10.56, 6.577], [2.113, 1.694, 0.527], [0.254, 3.554, 3.028], [3.555, 4.57, 1.356], [3.959, 4.0, 4.16], [7.383, 1.08, 0.097], [0.737, 3.914, 0.092], [6.419, 2.312, 4.493], [4.205, 0.309, 9.644], [8.333, 4.903, 8.574], [1.853, 5.881, 3.041], [8.736, 9.444, 10.057], [10.214, 0.229, 0.784], [8.023, 2.828, 7.224], [10.6, 6.353, 7.04], [4.564, 1.06, 2.967], [6.65, 10.414, 5.255], [8.365, 9.842, 2.325], [9.987, 5.723, 4.589], [2.575, 7.485, 6.169], [0.272, 8.748, 8.578], [0.259, 8.461, 4.731], [0.008, 3.542, 8.391], [9.0, 3.503, 0.363], [3.549, 10.146, 1.295], [4.434, 6.508, 3.6], [8.333, 7.483, 5.366], [0.433, 0.945, 3.347], [3.684, 9.917, 4.949], [5.343, 9.193, 3.162], [5.652, 3.329, 8.308], [8.039, 1.902, 2.452], [7.872, 7.697, 7.979], [3.296, 4.577, 6.956]]}}, "structure_relaxed_by_dft": {"cubic_cell_side_angstrom": 10.704, "positions_angstrom": {"Al": [[0.21, 6.813, 0.519], [4.647, 2.42, 4.113], [7.44, 9.194, 8.825], [5.67, 7.097, 10.288], [2.677, 3.067, 6.276], [5.269, 9.474, 5.723], [3.68, 0.983, 0.592], [7.057, 6.929, 6.532], [7.008, 4.231, 7.474], [0.266, 5.32, 3.163], [4.267, 9.463, 8.887], [3.419, 5.209, 2.978], [0.2, 2.361, 4.338], [5.601, 7.523, 2.756], [9.9, 4.255, 9.723], [3.74, 10.105, 3.099], [2.288, 4.687, 0.146], [10.068, 7.247, 5.607], [0.348, 10.185, 7.511], [10.594, 9.743, 10.071], [4.879, 4.01, 0.263], [8.139, 5.976, 4.318], [4.447, 4.632, 8.375], [2.027, 8.847, 5.077], [8.469, 6.538, 9.117], [8.466, 10.508, 0.719], [7.937, 2.925, 3.844], [7.547, 2.599, 0.89], [3.201, 0.41, 6.43]], "Lu": [[8.044, 0.905, 6.383], [1.578, 7.121, 8.148], [1.582, 2.248, 9.218], [9.808, 4.155, 6.574], [6.666, 0.212, 3.209], [2.83, 8.16, 0.921], [4.177, 6.153, 5.702], [10.653, 9.644, 2.826], [0.167, 2.183, 1.416], [8.023, 5.53, 1.405], [5.846, 1.4, 9.157]], "O": [[3.219, 3.904, 9.573], [2.194, 9.092, 3.206], [9.96, 6.119, 9.938], [3.675, 1.829, 5.425], [2.66, 1.768, 7.524], [0.478, 0.406, 9.033], [4.992, 5.528, 9.866], [5.795, 8.65, 9.381], [1.726, 10.111, 6.419], [10.077, 6.17, 1.888], [7.392, 6.805, 10.486], [4.495, 10.117, 7.252], [3.111, 8.278, 9.391], [4.902, 2.243, 0.302], [6.516, 4.037, 0.955], [9.239, 2.454, 4.936], [5.636, 7.788, 5.912], [0.511, 8.555, 0.705], [8.123, 4.523, 3.305], [1.03, 3.16, 5.661], [4.902, 7.413, 1.118], [7.089, 0.009, 8.105], [7.628, 5.213, 5.941], [1.809, 6.359, 10.596], [5.708, 5.66, 7.337], [7.175, 6.794, 2.966], [9.679, 10.465, 6.578], [2.085, 1.705, 0.59], [0.294, 3.574, 3.043], [3.581, 4.558, 1.363], [3.887, 4.035, 4.191], [7.327, 1.025, 0.095], [0.729, 3.914, 0.088], [6.387, 2.349, 4.386], [4.074, 0.309, 9.652], [8.332, 4.892, 8.572], [1.857, 5.941, 2.904], [8.731, 9.395, 10.037], [10.188, 0.205, 0.773], [8.028, 2.84, 7.191], [10.559, 6.349, 7.052], [4.489, 1.084, 2.932], [6.621, 10.447, 5.241], [8.337, 9.818, 2.32], [10.01, 5.744, 4.58], [2.566, 7.478, 6.171], [0.299, 8.709, 8.584], [0.274, 8.46, 4.747], [0.037, 3.528, 8.372], [8.998, 3.443, 0.327], [3.529, 10.095, 1.299], [4.429, 6.519, 3.594], [8.329, 7.484, 5.347], [0.43, 0.941, 3.345], [3.693, 9.917, 4.957], [5.334, 9.2, 3.139], [5.655, 3.332, 8.31], [8.084, 1.904, 2.411], [7.852, 7.69, 7.957], [3.267, 4.6, 6.997]]}}, "run_times": ["melt and quench on the learned potential PET-MAD-S 1.6 (with VASP's single points, to correct its pressure), 6 runs (100 atoms): 4,341 to 7,969 s each on 4 vCPUs (AMD EPYC, Intel Xeon).", "r²SCAN+rVV10 relaxation in VASP, 6 runs (100 atoms): 760 to 1,348 s each on 16 vCPUs (AMD EPYC, Intel Xeon).", "r²SCAN response to a field in VASP, 4 runs (100 atoms): 1,438 to 3,463 s each on 16 vCPUs (AMD EPYC, Intel Xeon).", "r²SCAN+rVV10 force constants in VASP, 4 runs (100 atoms): 467 to 1,064 s each on 16 vCPUs (AMD EPYC, Intel Xeon).", "r²SCAN+rVV10 elastic constants in VASP, 6 runs (100 atoms): 730 to 1,558 s each on 16 vCPUs (AMD EPYC, Intel Xeon).", "HSE06 levels in VASP, 4 runs (100 atoms): 122 to 455 s each on 16 vCPUs (AMD EPYC, Intel Xeon).", "r²SCAN optical spectrum in VASP, 4 runs (100 atoms): 502 to 1,339 s each on 16 vCPUs (AMD EPYC)."]}